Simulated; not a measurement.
{"step": "cyclo[CH2CH2CHCHCH]* → CpH* + H*", "abbreviations": {"CpH": "cyclopentadiene, C5H6"}, "face": "NiSi(111)", "about": "Part of a network of reactions for the thermal atomic layer deposition of NiSi on itself. The slab was cut from the crystal at rev-vdW-DF2's lattice (a = 5.156, b = 3.364, c = 5.600 Å), and is 8.2 Å thick, with its lowest 57% of atoms held and Ni and Si outermost. In rev-vdW-DF2 it had the lowest surface energy, by only 1 to 3%, of 39 endings of 9 low-index faces that aren't polar, each in its smallest cell, at chemical potentials midway between those of the film's equilibria with its two neighbouring solids. In rev-vdW-DF2's tests of this slab with Cl, CO and an adatom, a finer k-mesh than the energies' moved an energy of adsorption by up to 0.01 eV (0.8%), a wider cell (where the site was the same) by 0.009 eV (0.7%), and more held layers by 0.03 eV (2.3%), where the percentages are of those energies' mean size.", "method": "Plane-wave PAW DFT in our DFT code. rev-vdW-DF2 made the structures and vibrations, from starts that learned potentials proposed, and r²SCAN+rVV10, optB88-vdW and RPBE are single points on those structures. optB88-vdW is close kin to rev-vdW-DF2, so their agreement shows little, and RPBE has no dispersion, so it binds large fragments too weakly. A star marks what is adsorbed. Each fragment is alone in its cell on a clean face, where a film that grows is crowded and rough. Energies are electronic, with no zero-point energy unless they say so. The slab is Ni42Si48, with its lowest 51 atoms held, in a cell of 1.16 nm² by 25 Å, with a dipole correction. Its k-mesh is 2×2 shifted for structures and 3×3 shifted for energies, which are extrapolated from a Gaussian smearing of 0.2 eV. Each energy had a search for lower electronic states. rev-vdW-DF2's also tested for a magnet, and the other methods have spin only where it found one. Wavenumbers are with the slab held still, so by the reduced mass the stretch of a bond to one of its atoms is too low, by up to about half where that atom is much the lighter. Reactants and products are each at their lowest found, and apart, from runs that aren't among those timed here. Atoms count as bonded within 1.22 times the sum of their covalent radii plus 0.1 Å, and hollows of different stacking aren't told apart.", "search": "The learned potential PET-MAD began 18 scans and 40 guesses with the bonds half made, and refined the lowest, which it also tried at 24 other places. Another learned potential climbed from 32 copies of the lowest tops. DFT tried 2 of the lowest paths, and a lower one may exist. Moves between sites and conformers are taken to be faster than the step. One calculator jumped between all these structures, which is the likely cause of any warning on its trajectory's energy.", "known_errors": ["Against 15 barriers of small molecules on Ru, Rh, Ir and NiAl, derived from measurements (three are those of functionals that match molecular beams, one of them RPBE), the mean absolute error was 0.41 eV (46% of the mean size) in rev-vdW-DF2, 0.50 (55%) in r²SCAN+rVV10, 0.35 (39%) in optB88-vdW and 0.16 (18%) in RPBE. On average rev-vdW-DF2 put the 7 from the gas 0.56 eV (77%) too low, the 5 splittings on the surface 0.29 eV (31%) too low and the 3 recombinations 0.28 eV (22%) too high. In rev-vdW-DF2, 29 differences between them of over 0.2 eV (0.87 on average) were 58% off, and 86% had the right sign. So rev-vdW-DF2 missed our pass mark (0.2 eV and 25%, with differences under 50% off and 85% right in sign). RPBE met it. Trends between faces are barely tested. No measured case had a halogen, a precursor or a large ligand, or was on Mo or a silicide.", "A random 162 steps were searched again on PET-MAD alone, about three times as hard and from another seed. In rev-vdW-DF2 its top was over 0.1 eV lower (about 14% of a typical barrier) in 24, and that much higher in 11. Only 10 of the lower ones were converged saddles that lead to the products, and those were at most 0.5 eV lower.", "As a test of the program alone, VASP made r²SCAN+rVV10 single points on the same structures for 1099 steps of smaller fragments without spin. Its barriers differed from our DFT code's by a mean 0.004 eV (0.6% of their mean size), and by at most 0.03."], "outcome": "The top is a saddle that was converged on DFT's forces, with a negative curvature along its mode. DFT relaxations from its two sides gave the structures before and after it. Those could stop at 0.05 eV/Å, so either may be a shelf and no true minimum.", "top_above_the_reactants_eV": {"rev-vdW-DF2": 1.3, "r²SCAN+rVV10": 1.33, "optB88-vdW": 1.41, "RPBE": 1.48, "range": "0.18 eV, 13% of their mean size (0.11 eV without RPBE)"}, "reaction_energy_eV": {"rev-vdW-DF2": 0.32, "r²SCAN+rVV10": 0.28, "optB88-vdW": 0.38, "RPBE": 0.45, "range": "0.17 eV, 48% of their mean size (0.10 eV without RPBE)", "signs": "agree"}, "rates": {"about": "By transition-state theory, at kT/h over the highest in free energy of the top and the two sides, with no tunnelling, diffusion or count of equivalent paths. Where two fragments meet, a constant is per site, and is to be multiplied by both coverages. The adsorbate's atoms vibrate harmonically on a rigid slab, with imaginary modes and those under 50 cm⁻¹ raised to that, which understates the entropy of what is loosely bound.", "°C": [200, 300, 400], "forward": {"rev-vdW-DF2_zero_point_change_to_the_top_eV": -0.17, "rev-vdW-DF2_prefactor_over_the_top_at_300_°C_per_s": "2.8e+12", "log10_rate_constant_per_s": {"rev-vdW-DF2": [0.4, 2.6, 4.1], "r²SCAN+rVV10": [0.0, 2.2, 3.8], "optB88-vdW": [-0.8, 1.6, 3.2], "RPBE": [-1.5, 1.0, 2.8], "range": [1.9, 1.6, 1.3], "range_without_RPBE": [1.2, 1.0, 0.9]}}, "backward": {"rev-vdW-DF2_zero_point_change_to_the_top_eV": -0.04, "rev-vdW-DF2_prefactor_over_the_top_at_300_°C_per_s": "1.1e+13", "log10_rate_constant_per_s": {"rev-vdW-DF2": [3.0, 4.8, 6.1], "r²SCAN+rVV10": [2.2, 4.1, 5.5], "optB88-vdW": [2.4, 4.3, 5.6], "RPBE": [2.4, 4.3, 5.6], "range": [0.8, 0.7, 0.6], "range_without_RPBE": [0.8, 0.7, 0.6]}}}, "in_rev-vdW-DF2": {"apart": {"cyclo[CH2CH2CHCHCH]*": "C to 1 Si (×3)", "CpH*": "C to 1 Si (×3); C to 1 Ni", "H*": "H to 1 Si"}, "along_the_path": {"before": {"eV_against_the_top_on_the_structures_mesh": -1.32, "parting_C5–H7_Å": 1.1, "bonded": "C to 1 Si (×3)"}, "top": {"eV_against_the_top_on_the_structures_mesh": 0.0, "parting_C5–H7_Å": 1.81, "bonded": "C to 1 Si (×3); C to 1 Ni; H to 1 Ni"}, "after": {"eV_against_the_top_on_the_structures_mesh": -0.4, "parting_C5–H7_Å": 2.7, "bonded": "C to 1 Si (×3); C to 1 Ni; H to 1 Ni and 1 Si"}}, "at_the_top": {"bonds_to_the_slab_Å": {"C1–Si(s)": [1.96], "C3–Si(s)": [1.91], "C5–Ni(s)": [2.19], "H7–Ni(s)": [1.48], "C11–Si(s)": [1.92]}, "own_bonds_Å": {"C1–C3": 1.56, "C3–C5": 1.55, "C5–C8": 1.52, "C1–C11": 1.55, "C8–C11": 1.53}, "bader_charge_e": -1.88, "bader_charges_e": {"C1": -0.58, "C3": -0.62, "C5": -0.12, "C8": 0.05, "C11": -0.61}, "work_function_eV": {"clean": 4.92, "with_it": 4.32}, "d_band_centre_of_the_bonded_atoms_when_clean_eV": -2.02, "largest_move_of_a_slab_atom_Å": 0.38, "wavenumbers_cm-1": "806i 170 187 255 270 323 401 461 581 657 692 715 832 862 900 912 981 986 1000 1009 1050 1060 1128 1147 1173 1205 1240 1253 1428 1950 2878 2922 2941 2966 2983 3010", "structure_Å": "C1 0.00 0.00 1.53; H2 -0.72 0.17 2.35; C3 0.49 -1.48 1.51; H4 -0.11 -2.13 2.17; C5 1.99 -1.42 1.89; H6 2.32 -2.31 2.44; H7 3.60 -1.68 1.10; C8 2.17 -0.09 2.60; H9 3.22 0.25 2.67; H10 1.77 -0.17 3.63; C11 1.29 0.83 1.75; H12 1.09 1.82 2.19; Si(s) -0.95 0.33 -0.15; Si(s) 0.68 -2.10 -0.28; Ni(s) 2.85 -1.32 -0.13; Si(s) 2.11 0.97 0.02"}}, "run_times": ["a search for a fragment's poses with the learned potential PET-MAD (102 atoms): 663 s on 16 vCPUs (AMD EPYC).", "a search for a step's saddles with the learned potential PET-MAD (102 atoms): 1,652 s on 16 vCPUs (AMD EPYC).", "rev-vdW-DF2 search for a saddle and its ends in our DFT code, with the learned potential PET-MAD choosing the steps (102 atoms): 820 s on 16 vCPUs (AMD EPYC).", "rev-vdW-DF2 relaxation of a slab in our DFT code (90 atoms): 40 s on 16 vCPUs (AMD EPYC).", "rev-vdW-DF2 single point on a slab in our DFT code, with a search for lower electronic states, 3 runs (90 to 102 atoms): 27 to 255 s each on 16 vCPUs (AMD EPYC).", "r²SCAN+rVV10 single point on a slab in our DFT code, with a search for lower electronic states, 2 runs (90 to 102 atoms): 126 to 166 s each on 16 vCPUs (AMD EPYC).", "optB88-vdW single point on a slab in our DFT code, with a search for lower electronic states, 2 runs (90 to 102 atoms): 44 to 67 s each on 16 vCPUs (AMD EPYC).", "RPBE single point on a slab in our DFT code, with a search for lower electronic states, 2 runs (90 to 102 atoms): 29 to 43 s each on 16 vCPUs (AMD EPYC).", "searches for saddles and their ends with a learned potential, and not DFT (102 atoms): 20 s on one shared H100.", "rev-vdW-DF2 force constants of an adsorbate by finite differences in our DFT code, 2 runs (102 atoms): 661 to 754 s each on 16 vCPUs (AMD EPYC)."]}